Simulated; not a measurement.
{"formula": "LaYTi2O6", "space_group": "Pmc2_1", "property": "orbital make-up of the electronic states", "method": {"name": "r²SCAN+U (U = 1.4 eV on Ti), with Löwdin's projections of the states", "program": "our DFT code", "known_error": "In our tests on eleven compounds of Cr to Ni, VASP's U, which acts on other orbitals than our DFT code's, gave the d states 1 to 9 points more of the valence edge, in one made the lowest empty state another band's, and moved the d states' centre up by up to 0.4 eV and the anion's p down by up to 0.6 in the five where those were compared, while another choice of orbitals often changes a share by 10 to 60% of itself."}, "notes": ["Our DFT code projects the states on free atoms' orbitals, made orthogonal by Löwdin's method, and our own script averages over energy, so counts and shares are approximate.", "A shell's centre is the mean energy of the middle 80% of its filled states, over all its element's atoms, and its marks are the means around their 10% and 90% points. Its count includes its share of the bonds, so a formally empty shell has one too.", "What a shell has below the lowest energy that is counted, as in the 2s bands of N, O and F, is left out, so its count can be short.", "Energies are from the valence-band top, and states are counted down to −12 eV. A shell may have gaps between its marks, so its centre is a mean and needn't be a level. Weight in a distant band can pull a mark far out, and the centre too.", "The U lowers the filled states of the shell that it acts on and raises the empty ones, so these figures depend on its size.", "The shares of the highest filled and the lowest empty state are means over any states that are degenerate with them. Those within 0.3 eV can differ, since a flatter band nearby can outweigh that state.", "The rest of the states lies in shells that aren't named, such as most elements' outer s, or in no orbital, as between the atoms. Most metals' empty p shells aren't projected on, so their neighbours' counts and shares take in part of that weight.", "The d shells of La and Y are wide enough to take in part of the neighbours' states, so their weight in the filled states can be too high.", "The f shell of La is empty in the free atom, so its count is mixed in from other states, and its weight in the filled states depends much on the projection.", "The remaining notes are on the crystal's structure and ground state.", "r²SCAN+U can choose the wrong magnetic order, or give one to a crystal that really has none.", "A U can give moments to a compound with one d electron that really has none, as it does the metal SrVO₃, and VO₂, whose ions really pair."], "caution": "The crystal's structure or ground state is in some doubt; see the notes after the results.", "structure": {"cell": {"a": 7.805, "b": 5.46, "c": 5.706}, "sites": [["La", "2a", 0, 0.2354, 0], ["Y", "2b", 0.5, 0.2672, 0.1335], ["Ti", "4c", 0.2578, 0.2468, 0.5612], ["O", "2a", 0, 0.3364, 0.5762], ["O", "2b", 0.5, 0.1271, 0.5197], ["O", "4c", 0.2109, 0.055, 0.2524], ["O", "4c", 0.3115, 0.4508, 0.8683]], "relaxed_in": "r²SCAN+U (U = 1.4 eV on Ti)", "starting_structure": "a calculated one from the Materials Project"}, "values": {"filled_shells": {"La 5d": {"electrons_per_atom": 1.2, "centre_eV": -5.28, "lower_mark_eV": -6.5, "upper_mark_eV": -3.7}, "La 4f": {"electrons_per_atom": 0.2, "centre_eV": -4.14, "lower_mark_eV": -5.9, "upper_mark_eV": -1.2}, "Y 4d": {"electrons_per_atom": 1.2, "centre_eV": -5.37, "lower_mark_eV": -6.6, "upper_mark_eV": -3.8}, "Ti 3d": {"electrons_per_atom": 2.1, "centre_eV": -3.53, "lower_mark_eV": -6.3, "upper_mark_eV": -0.1}, "O 2p": {"electrons_per_atom": 4.9, "centre_eV": -4.82, "lower_mark_eV": -6.3, "upper_mark_eV": -3.5}}, "shares_within_0.3_eV_of_the_valence_band_top_percent": {"Ti 3d": 77, "O 2p": 16, "Y 4d": 2, "La 5d": 2, "La 4f": 1, "the rest": 2}, "shares_within_0.3_eV_of_the_conduction_band_bottom_percent": {"Ti 3d": 84, "O 2p": 6, "La 5d": 4, "Y 4d": 3, "La 4f": 2, "the rest": 1}, "shares_of_the_highest_filled_state_percent": {"Ti 3d": 75, "O 2p": 17, "Y 4d": 2, "La 5d": 2, "La 4f": 1, "the rest": 3}, "shares_of_the_lowest_empty_state_percent": {"Ti 3d": 91, "La 5d": 4, "O 2p": 3, "Y 4d": 1, "La 4f": 1, "the rest": 1}}, "ground_state": {"method": "r²SCAN+U", "program": "our DFT code", "energy_above_hull_meV_per_atom": 12, "magnetic_order": "antiferromagnetic"}, "notes_on_the_results": {"notes": ["The remaining notes are on the crystal's structure and ground state.", "The electrons with a U may settle in several states, and this is the lowest that a search found in this cell."]}, "run_times": {"this_property": ["Our DFT code, r²SCAN+U single point with density of states (40 atoms, 75 k-points, 400-point k-mesh for the density of states, spin-polarised): 4.8 min on 16 vCPUs (AMD EPYC)."]}}